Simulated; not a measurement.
{"material": "RhSi on AlGaN₂(000-1)", "family": "contacts to nitride semiconductors", "design": {"semiconductor": "AlGaN2", "face": "(000-1)", "contact": "RhSi"}, "name": "RhSi on AlGaN₂(000-1)", "semiconductor": "AlGaN2", "semiconductor_face": "(000-1)", "contact": "RhSi", "contact_structure": "FeSi type", "contact_space_group": "P2_13", "spin": "none, so any magnetic order is left out", "terminating_element": null, "segregated_element": null, "method": "Periodic cells of alternating semiconductor and contact, each with two interfaces and its own orientation of the contact, which takes the strain. The learned potential PET-MAD chose each cell's endings and arrangement. Our DFT code then relaxed all but the semiconductor's middle in r²SCAN (PAW, 480 eV). A barrier joins r²SCAN's Fermi level to the bulk's HSE06 band edges through the electrostatic potential in that middle, with spin–orbit coupling in the valence edge. It is the named face's, and the interface energy is the mean of that face's and the opposite one's. The interface energy is against the bulk semiconductor and the strained contact, whose strain energy is the learned potential's, at the chemical potentials given, which are in the middle of any range that is left free, and against the pure element for any added atoms. That with no reservoir has each cell at the potentials that favour it least, of those that the two crystals allow with the difference between the two mixed elements held as given. A relaxation has settled once its forces are under 0.12 eV/Å and the next step promises under 0.03 eV, or once they are under 0.35 eV/Å and two steps have gained under 0.03 eV.", "check_against_measurements": {"summary": "This method failed its comparison with measurements on such contacts. Against published electron barriers of 13 contacts on GaN and AlN, it was 1.16 eV off (root mean square), though studies of n-type and p-type layers differ by more than that among themselves. Within one study, the difference between two contacts was 1.00 eV off, which is worse than the 0.42 eV of predicting none. AlGaN₂, BN, most compounds and interface energies are unchecked. That comparison came before the search was made to favour stoichiometric faces, and a rerun of most of its cases was still worse than predicting none. The calculated gaps of GaN and AlN are 3.15 and 5.61 eV, against a measured 3.43 (Liu et al., MRS Proceedings) and 6.02 (Physical Review B 82, 075208, 2010). So these values are this method's, and aren't known to be a real contact's.", "properties": {}}, "notes": ["across this face the ordered alloy is a stack of pure planes, and each face is tried with only three of its four endings, so which parent compound's layer the contact meets, and a surplus of up to a plane, needn't be a preference", "on this polar face the barrier is rough, as the potential's slope in the semiconductor's middle is followed in a straight line to the face", "every interface is clean and at 0 K; the search lets the outer 3 to 4 Å of each crystal mix, which for a reactive metal can take up most or all of the contact, as that may be only 11 Å thick", "the search is short and can miss the lowest arrangement, and the barriers have no image lowering or band bending", "the k-mesh is shifted to leave out the zone's centre, so states at a band's very edge aren't sampled; a negative barrier means that the Fermi level lies in the band, and its size is rough", "VASP supplied the band edges' small steps from the k-mesh to the true extrema, and the spin–orbit shift", "the two mixed elements' chemical potentials differ as the energies of formation of AlN and GaN do, or as nearly as the contact allows", "in choosing the cells, any more or less N than a stoichiometric face has was priced at whichever end of the semiconductor's range of chemical potentials favours it least", "AlGaN₂ is an ordered crystal, which stands for the alloy with equal parts", "the search could add or remove outer atoms, so the element that meets the contact needn't be the one that usually ends this face"], "electron_barrier_eV": 1.54, "hole_barrier_eV": 2.65, "hse06_band_gap_eV": 4.18, "interface_energy_J_per_m2": 1.85, "interface_energy_with_no_reservoir_J_per_m2": 2.38, "values_are": "means over the cells", "cells_without_a_result": 0, "barrier_standard_error_eV": 0.22, "barrier_standard_error_is": "from these cells' scatter", "chemical_potentials_against_the_elements_eV": {"Al": -2.6, "Ga": -0.65, "N": -0.65, "Rh": -0.81, "Si": -0.81}, "cells": [{"contact_face": "(111)", "contact_strains_percent": [-5.0, -5.0], "area_angstrom2": 34.3, "formula": "Al16Ga16N33Rh17Si19", "electron_barrier_eV": 1.76, "hole_barrier_eV": 2.43, "interface_energy_J_per_m2": 1.86, "rough_electron_barrier_at_the_opposite_face_eV": 2.23, "k_mesh": [6, 6, 1], "largest_force_eV_per_angstrom": 0.088, "relaxation_settled": true, "thickest_mixed_layer_angstrom": 0.0, "contact_atoms": 36, "contact_atoms_over_3.6_angstrom_from_the_semiconductors": 23, "structure_from_the_learned_potential": {"lattice_angstrom": [[6.291, 0.0, 0.0], [3.145, 5.448, 0.0], [-0.618, -0.741, 34.567]], "species": ["Si", "Si", "Si", "Rh", "Rh", "Rh", "Rh", "Si", "Si", "Si", "Si", "N", "Rh", "Ga", "N", "Ga", "Ga", "N", "N", "N", "Ga", "Al", "Al", "Al", "Al", "N", "N", "N", "N", "Ga", "Ga", "Ga", "Ga", "N", "N", "N", "N", "Al", "Al", "Al", "Al", "N", "N", "N", "N", "Ga", "Ga", "Ga", "Ga", "N", "N", "N", "N", "Al", "Al", "Al", "Al", "N", "N", "N", "N", "Ga", "Ga", "Ga", "Ga", "N", "N", "N", "N", "Al", "Al", "Al", "Al", "N", "N", "N", "N", "Si", "Si", "Si", "Rh", "Rh", "Rh", "Si", "Rh", "Si", "Si", "Si", "Rh", "Rh", "Rh", "Si", "Rh", "Si", "Si", "Si", "Rh", "Rh", "Rh", "Si", "Rh"], "cartesian_positions_angstrom": [[3.755, 3.691, -13.77], [5.928, 1.97, -13.728], [6.351, 4.703, -13.673], [7.88, 3.1, -12.826], [3.78, 1.484, -12.836], [4.349, 5.753, -12.758], [5.426, 3.406, -11.584], [3.259, 4.011, -11.243], [5.378, 0.929, -11.206], [5.891, 5.684, -10.87], [7.364, 2.308, -10.646], [1.862, 1.126, -9.721], [7.698, 4.51, -10.007], [1.616, 0.924, -7.843], [7.859, 2.726, -7.21], [3.057, 3.678, -8.015], [4.723, 0.82, -8.013], [4.691, 2.714, -7.466], [0.032, 0.017, -7.268], [3.152, -0.011, -7.221], [6.33, 3.652, -7.965], [0.008, 0.003, -5.371], [7.863, 2.729, -5.34], [6.297, 5.443, -5.344], [4.71, 2.72, -5.446], [4.724, 0.918, -4.824], [6.272, 3.62, -4.816], [1.577, 0.908, -4.796], [3.158, 3.631, -4.822], [4.718, 0.908, -2.846], [6.291, 3.632, -2.846], [1.573, 0.908, -2.846], [3.145, 3.632, -2.846], [0.0, 0.0, -2.178], [7.864, 2.724, -2.178], [6.291, 5.448, -2.178], [4.718, 2.724, -2.178], [0.0, 0.0, -0.286], [7.864, 2.724, -0.286], [6.291, 5.448, -0.286], [4.718, 2.724, -0.286], [4.718, 0.908, 0.286], [6.291, 3.632, 0.286], [1.573, 0.908, 0.286], [3.145, 3.632, 0.286], [4.718, 0.908, 2.252], [6.291, 3.632, 2.252], [1.573, 0.908, 2.252], [3.145, 3.632, 2.252], [0.0, 0.0, 2.919], [7.864, 2.724, 2.919], [6.291, 5.448, 2.919], [4.718, 2.724, 2.919], [0.009, 0.001, 4.809], [7.861, 2.718, 4.809], [6.288, 5.455, 4.809], [4.719, 2.725, 4.802], [4.724, 0.909, 5.383], [6.287, 3.636, 5.384], [1.573, 0.908, 5.415], [3.144, 3.626, 5.384], [6.289, 3.658, 7.33], [3.126, 3.62, 7.33], [4.74, 0.898, 7.33], [1.573, 0.909, 7.399], [4.718, 2.725, 8.013], [3.183, 0.014, 8.025], [3.137, 5.411, 8.026], [7.834, 2.752, 8.025], [4.719, 2.726, 9.863], [3.14, 0.096, 9.913], [3.231, 5.408, 9.913], [7.786, 2.674, 9.912], [1.573, 0.91, 10.332], [6.206, 3.725, 10.54], [3.109, 3.514, 10.541], [4.841, 0.938, 10.541], [5.924, 4.013, 12.299], [3.004, 3.129, 12.301], [5.232, 1.042, 12.3], [7.234, 2.344, 13.261], [3.127, 0.743, 13.26], [3.792, 5.099, 13.265], [7.862, 4.545, 14.004], [4.718, 2.729, 14.294], [2.551, 2.146, 15.179], [6.302, 1.142, 15.181], [5.298, 4.893, 15.181], [3.143, 4.333, 16.078], [6.894, 3.285, 16.078], [4.111, 0.562, 16.076], [4.718, 2.728, 16.965], [1.57, 0.911, 17.197], [2.148, 3.096, 18.002], [6.319, 4.765, 18.004], [5.687, 0.316, 18.002], [6.286, 2.506, 18.921], [3.743, 1.477, 18.906], [4.13, 4.198, 18.93], [1.56, 0.903, 19.822], [7.862, 4.546, 19.973]]}, "structure_relaxed_in_r2scan": {"lattice_angstrom": [[6.291, 0.0, 0.0], [3.145, 5.448, 0.0], [-0.645, -0.858, 34.613]], "species": ["Si", "Si", "Si", "Rh", "Rh", "Rh", "Rh", "Si", "Si", "Si", "Si", "N", "Rh", "Ga", "N", "Ga", "Ga", "N", "N", "N", "Ga", "Al", "Al", "Al", "Al", "N", "N", "N", "N", "Ga", "Ga", "Ga", "Ga", "N", "N", "N", "N", "Al", "Al", "Al", "Al", "N", "N", "N", "N", "Ga", "Ga", "Ga", "Ga", "N", "N", "N", "N", "Al", "Al", "Al", "Al", "N", "N", "N", "N", "Ga", "Ga", "Ga", "Ga", "N", "N", "N", "N", "Al", "Al", "Al", "Al", "N", "N", "N", "N", "Si", "Si", "Si", "Rh", "Rh", "Rh", "Si", "Rh", "Si", "Si", "Si", "Rh", "Rh", "Rh", "Si", "Rh", "Si", "Si", "Si", "Rh", "Rh", "Rh", "Si", "Rh"], "cartesian_positions_angstrom": [[3.737, 3.818, -13.788], [5.952, 2.057, -13.692], [6.388, 4.843, -13.67], [7.861, 3.19, -12.859], [3.807, 1.664, -12.774], [4.425, 5.803, -12.695], [5.492, 3.428, -11.434], [3.33, 3.954, -11.151], [5.391, 0.93, -11.221], [5.935, 5.734, -10.828], [7.43, 2.298, -10.682], [1.884, 1.151, -9.68], [7.736, 4.525, -10.043], [1.608, 0.926, -7.82], [7.854, 2.735, -7.208], [3.057, 3.674, -8.061], [4.712, 0.786, -8.035], [4.68, 2.689, -7.461], [0.03, 0.006, -7.255], [3.141, -0.028, -7.211], [6.317, 3.637, -7.98], [0.001, -0.006, -5.376], [7.858, 2.729, -5.348], [6.291, 5.433, -5.348], [4.701, 2.709, -5.464], [4.718, 0.91, -4.812], [6.265, 3.613, -4.805], [1.572, 0.905, -4.785], [3.154, 3.625, -4.809], [4.718, 0.908, -2.846], [6.291, 3.632, -2.846], [1.573, 0.908, -2.846], [3.145, 3.632, -2.846], [0.0, 0.0, -2.178], [7.864, 2.724, -2.178], [6.291, 5.448, -2.178], [4.718, 2.724, -2.178], [0.0, 0.0, -0.286], [7.864, 2.724, -0.286], [6.291, 5.448, -0.286], [4.718, 2.724, -0.286], [4.718, 0.908, 0.286], [6.291, 3.632, 0.286], [1.573, 0.908, 0.286], [3.145, 3.632, 0.286], [4.718, 0.908, 2.252], [6.291, 3.632, 2.252], [1.573, 0.908, 2.252], [3.145, 3.632, 2.252], [0.0, 0.0, 2.919], [7.864, 2.724, 2.919], [6.291, 5.448, 2.919], [4.718, 2.724, 2.919], [0.008, 0.002, 4.813], [7.859, 2.718, 4.814], [6.286, 5.456, 4.814], [4.718, 2.725, 4.804], [4.724, 0.912, 5.378], [6.285, 3.638, 5.378], [1.572, 0.91, 5.411], [3.144, 3.627, 5.378], [6.287, 3.659, 7.33], [3.125, 3.621, 7.33], [4.739, 0.902, 7.33], [1.572, 0.912, 7.405], [4.717, 2.727, 8.007], [3.182, 0.014, 8.009], [3.134, 5.413, 8.009], [7.834, 2.756, 8.008], [4.716, 2.728, 9.87], [3.135, 0.09, 9.91], [3.222, 5.418, 9.911], [7.793, 2.68, 9.909], [1.571, 0.914, 10.281], [6.22, 3.716, 10.513], [3.11, 3.537, 10.515], [4.82, 0.933, 10.516], [6.055, 3.984, 12.288], [2.961, 3.26, 12.29], [5.135, 0.937, 12.291], [7.343, 2.357, 13.286], [3.087, 0.634, 13.297], [3.722, 5.182, 13.303], [7.858, 4.54, 14.092], [4.716, 2.725, 13.878], [2.592, 2.151, 15.208], [6.276, 1.172, 15.212], [5.283, 4.854, 15.216], [3.153, 4.323, 16.096], [6.88, 3.278, 16.097], [4.114, 0.575, 16.102], [4.717, 2.73, 17.015], [1.573, 0.911, 17.233], [2.149, 3.094, 18.039], [6.314, 4.773, 18.043], [5.697, 0.328, 18.04], [6.295, 2.52, 18.98], [3.754, 1.477, 18.967], [4.12, 4.207, 18.99], [1.573, 0.891, 19.886], [7.85, 4.56, 20.019]]}}, {"contact_face": "(111)", "contact_strains_percent": [-5.0, -5.0], "area_angstrom2": 34.3, "formula": "Al16Ga16N33Rh18Si20", "electron_barrier_eV": 1.32, "hole_barrier_eV": 2.87, "interface_energy_J_per_m2": 1.84, "rough_electron_barrier_at_the_opposite_face_eV": 2.02, "k_mesh": [6, 6, 1], "largest_force_eV_per_angstrom": 0.091, "relaxation_settled": true, "thickest_mixed_layer_angstrom": 0.0, "contact_atoms": 38, "contact_atoms_over_3.6_angstrom_from_the_semiconductors": 25, "structure_from_the_learned_potential": {"lattice_angstrom": [[6.291, 0.0, 0.0], [3.145, 5.448, 0.0], [-0.85, -0.942, 35.164]], "species": ["Si", "Si", "Si", "Rh", "Rh", "Rh", "Si", "Rh", "Si", "Si", "Si", "Rh", "N", "Ga", "N", "Ga", "Ga", "Ga", "N", "N", "N", "Al", "Al", "Al", "Al", "N", "N", "N", "N", "Ga", "Ga", "Ga", "Ga", "N", "N", "N", "N", "Al", "Al", "Al", "Al", "N", "N", "N", "N", "Ga", "Ga", "Ga", "Ga", "N", "N", "N", "N", "Al", "Al", "Al", "Al", "N", "N", "N", "N", "Ga", "Ga", "Ga", "Ga", "N", "N", "N", "N", "Al", "Al", "Al", "Al", "N", "N", "N", "N", "Si", "Si", "Si", "Rh", "Si", "Rh", "Rh", "Rh", "Si", "Rh", "Si", "Si", "Si", "Rh", "Rh", "Rh", "Si", "Rh", "Si", "Si", "Si", "Rh", "Rh", "Rh", "Si", "Rh"], "cartesian_positions_angstrom": [[5.738, 1.388, -13.47], [3.213, 0.448, -13.421], [3.565, 3.142, -13.428], [5.682, 3.524, -12.599], [8.001, 2.049, -12.515], [8.218, 4.797, -12.485], [1.174, -0.127, -11.658], [4.027, 1.601, -10.982], [6.277, 2.147, -10.67], [6.549, 4.879, -10.726], [2.412, 3.294, -10.449], [6.252, 0.029, -9.752], [6.88, 3.489, -9.701], [6.381, 3.611, -7.83], [6.193, 0.024, -7.306], [4.61, 0.997, -8.079], [3.17, 3.624, -7.91], [1.548, 0.877, -7.956], [4.749, 2.752, -7.293], [6.279, 5.455, -7.307], [7.931, 2.664, -7.228], [-0.022, 0.007, -5.379], [7.886, 2.703, -5.344], [6.291, 5.455, -5.384], [4.727, 2.725, -5.376], [4.709, 0.914, -4.821], [6.304, 3.631, -4.835], [1.563, 0.888, -4.819], [3.155, 3.638, -4.823], [4.718, 0.908, -2.846], [6.291, 3.632, -2.846], [1.573, 0.908, -2.846], [3.145, 3.632, -2.846], [0.0, 0.0, -2.178], [7.864, 2.724, -2.178], [6.291, 5.448, -2.178], [4.718, 2.724, -2.178], [0.0, 0.0, -0.286], [7.864, 2.724, -0.286], [6.291, 5.448, -0.286], [4.718, 2.724, -0.286], [4.718, 0.908, 0.286], [6.291, 3.632, 0.286], [1.573, 0.908, 0.286], [3.145, 3.632, 0.286], [4.718, 0.908, 2.252], [6.291, 3.632, 2.252], [1.573, 0.908, 2.252], [3.145, 3.632, 2.252], [0.0, 0.0, 2.919], [7.864, 2.724, 2.919], [6.291, 5.448, 2.919], [4.718, 2.724, 2.919], [0.004, -0.001, 4.806], [7.867, 2.725, 4.808], [6.29, 5.448, 4.803], [4.716, 2.726, 4.802], [4.717, 0.908, 5.383], [6.287, 3.631, 5.391], [1.575, 0.908, 5.397], [3.148, 3.632, 5.402], [4.725, 0.911, 7.323], [6.283, 3.62, 7.338], [1.572, 0.918, 7.352], [3.147, 3.638, 7.363], [6.304, 5.441, 8.019], [7.853, 2.736, 8.029], [6.285, 0.018, 8.022], [4.72, 2.706, 8.048], [6.327, 5.435, 9.874], [7.887, 2.77, 9.912], [9.428, 5.427, 9.906], [4.666, 2.706, 9.938], [3.143, 3.649, 10.404], [1.597, 0.943, 10.389], [6.267, 3.603, 10.539], [4.712, 0.885, 10.613], [1.73, 0.56, 12.089], [5.892, 3.854, 12.28], [4.863, 0.536, 12.45], [3.393, 4.29, 12.525], [2.735, 2.178, 13.413], [4.925, 2.46, 13.955], [7.392, 3.873, 14.068], [0.816, 1.041, 14.192], [3.403, 4.317, 14.952], [3.32, 0.73, 15.402], [5.501, 1.272, 16.024], [5.904, 3.982, 15.902], [1.705, 2.321, 16.014], [8.072, 4.502, 16.926], [4.014, 2.935, 16.9], [1.129, 0.174, 16.989], [3.349, 0.717, 17.851], [6.487, 2.54, 18.096], [2.369, 3.126, 18.853], [5.905, 0.359, 18.875], [4.896, 4.135, 18.857], [1.755, 0.917, 19.814], [7.109, 4.707, 19.792], [4.275, 2.002, 19.752], [6.474, 2.548, 20.682], [3.34, 4.354, 20.949]]}, "structure_relaxed_in_r2scan": {"lattice_angstrom": [[6.291, 0.0, 0.0], [3.145, 5.448, 0.0], [-0.794, -1.173, 35.443]], "species": ["Si", "Si", "Si", "Rh", "Rh", "Rh", "Si", "Rh", "Si", "Si", "Si", "Rh", "N", "Ga", "N", "Ga", "Ga", "Ga", "N", "N", "N", "Al", "Al", "Al", "Al", "N", "N", "N", "N", "Ga", "Ga", "Ga", "Ga", "N", "N", "N", "N", "Al", "Al", "Al", "Al", "N", "N", "N", "N", "Ga", "Ga", "Ga", "Ga", "N", "N", "N", "N", "Al", "Al", "Al", "Al", "N", "N", "N", "N", "Ga", "Ga", "Ga", "Ga", "N", "N", "N", "N", "Al", "Al", "Al", "Al", "N", "N", "N", "N", "Si", "Si", "Si", "Rh", "Si", "Rh", "Rh", "Rh", "Si", "Rh", "Si", "Si", "Si", "Rh", "Rh", "Rh", "Si", "Rh", "Si", "Si", "Si", "Rh", "Rh", "Rh", "Si", "Rh"], "cartesian_positions_angstrom": [[5.715, 1.652, -13.673], [3.131, 0.653, -13.646], [3.533, 3.398, -13.639], [5.63, 3.854, -12.723], [7.917, 2.279, -12.721], [8.183, 5.024, -12.803], [1.641, 0.342, -11.32], [3.94, 1.797, -11.401], [6.191, 2.353, -10.931], [6.941, 5.003, -10.772], [2.51, 3.375, -10.477], [6.021, 0.229, -10.067], [6.903, 3.496, -9.812], [6.368, 3.579, -7.914], [6.247, -0.058, -7.14], [4.732, 0.876, -7.964], [3.142, 3.644, -7.974], [1.449, 0.816, -8.038], [4.735, 2.714, -7.343], [6.255, 5.426, -7.354], [7.908, 2.625, -7.275], [-0.013, -0.027, -5.307], [7.878, 2.68, -5.387], [6.277, 5.432, -5.421], [4.718, 2.708, -5.411], [4.696, 0.899, -4.806], [6.297, 3.612, -4.833], [1.574, 0.879, -4.787], [3.149, 3.596, -4.791], [4.718, 0.908, -2.846], [6.291, 3.632, -2.846], [1.573, 0.908, -2.846], [3.145, 3.632, -2.846], [0.0, 0.0, -2.178], [7.864, 2.724, -2.178], [6.291, 5.448, -2.178], [4.718, 2.724, -2.178], [0.0, 0.0, -0.286], [7.864, 2.724, -0.286], [6.291, 5.448, -0.286], [4.718, 2.724, -0.286], [4.718, 0.908, 0.286], [6.291, 3.632, 0.286], [1.573, 0.908, 0.286], [3.145, 3.632, 0.286], [4.718, 0.908, 2.252], [6.291, 3.632, 2.252], [1.573, 0.908, 2.252], [3.145, 3.632, 2.252], [0.0, 0.0, 2.919], [7.864, 2.724, 2.919], [6.291, 5.448, 2.919], [4.718, 2.724, 2.919], [0.002, -0.0, 4.81], [7.865, 2.726, 4.81], [6.289, 5.449, 4.807], [4.714, 2.727, 4.806], [4.716, 0.91, 5.377], [6.287, 3.632, 5.385], [1.575, 0.91, 5.39], [3.146, 3.633, 5.396], [4.723, 0.914, 7.324], [6.282, 3.621, 7.338], [1.571, 0.92, 7.349], [3.144, 3.638, 7.365], [6.301, 5.443, 8.0], [7.852, 2.734, 8.016], [6.286, 0.019, 8.0], [4.718, 2.712, 8.03], [6.324, 5.44, 9.864], [7.887, 2.767, 9.914], [9.426, 5.43, 9.893], [4.666, 2.715, 9.934], [3.139, 3.656, 10.394], [1.592, 0.935, 10.382], [6.27, 3.61, 10.515], [4.713, 0.894, 10.56], [1.73, 0.548, 12.094], [5.962, 3.886, 12.276], [4.868, 0.584, 12.396], [3.345, 4.331, 12.546], [2.719, 2.153, 13.451], [4.919, 2.474, 13.89], [7.398, 3.861, 14.111], [0.786, 1.038, 14.206], [3.388, 4.322, 14.981], [3.316, 0.746, 15.425], [5.506, 1.284, 16.02], [5.894, 3.977, 15.945], [1.688, 2.317, 16.045], [8.069, 4.522, 16.953], [3.989, 2.93, 16.942], [1.142, 0.16, 17.032], [3.35, 0.728, 17.913], [6.484, 2.523, 18.109], [2.374, 3.129, 18.903], [5.923, 0.352, 18.938], [4.895, 4.121, 18.916], [1.782, 0.938, 19.883], [7.094, 4.702, 19.839], [4.304, 1.975, 19.849], [6.472, 2.541, 20.761], [3.348, 4.363, 20.91]]}}], "notes_on_the_results": {"notes": ["the search could add or remove atoms at the chemical potentials given, as if from a reservoir, and the interface energy includes what that gained; had the two crystals been their only source, with pure elements left over or the alloy's proportions shifted, the same cells would give 2.38 J/m², or less if those elements reacted in turn"]}, "run_times": ["structure search with the learned potential PET-MAD, 2 runs (101 to 103 atoms): 585 to 735 s each on 16 vCPUs (AMD EPYC).", "r²SCAN relaxation in our DFT code, 2 runs (101 to 103 atoms): 363 to 383 s each on 16 vCPUs (Intel Xeon).", "r²SCAN single point in our DFT code (101 atoms): 382 s on 16 vCPUs (Intel Xeon).", "r²SCAN single point in our DFT code (103 atoms): 171 s on 16 vCPUs (Intel Xeon)."]}